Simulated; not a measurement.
{"formula": "Ba5Al3F19", "space_group": "I4/m", "property": "Bader charges", "method": {"name": "r²SCAN, with Bader's analysis of the density", "program": "our DFT code", "known_error": "In our tests on over 100 crystals, our DFT code's and VASP's mean charges of an element differed by 0.01 e in the median, and by about 0.3 e at most, in perchlorates, where our DFT code's match a calculation with all the electrons."}, "notes": ["Sites are numbered by element in the order of the structure's list, and are given only where an element's atoms differ by 0.05 e or more.", "A Bader charge is not an oxidation state: in a salt it's usually smaller, and in an alloy it also counts how the atoms share the space.", "Our own script averages the atoms' charges, and gives any maximum of the density on a bond between two like atoms of a non-metal or metalloid to those atoms.", "The remaining notes are on the crystal's structure and ground state.", "The gap of a halide in r²SCAN is typically 25 to 35% too narrow, by our tests."], "values": {"mean_charges_e": {"Ba": 1.75, "Al": 2.64, "F": -0.88}, "charges_of_unlike_sites_e": {"F1": -0.91, "F2": -0.91, "F3": -0.84, "F4": -0.88, "F5": -0.88, "F6": -0.88, "F7": -0.88, "F8": -0.88}, "mean_basin_volumes_Å3": {"Ba": 23.5, "Al": 3.0, "F": 14.2}}, "structure": {"cell": {"a": 14.568, "c": 7.481}, "sites": [["Ba", "4d", 0, 0.5, 0.25], ["Ba", "8h", 0.0542, 0.2138, 0], ["Ba", "8h", 0.26, 0.4136, 0], ["Al", "4e", 0, 0, 0.2533], ["Al", "8h", 0.1775, 0.6579, 0], ["F", "2a", 0, 0, 0], ["F", "2b", 0, 0, 0.5], ["F", "8h", 0.0754, 0.3833, 0], ["F", "8h", 0.1232, 0.5471, 0], ["F", "8h", 0.233, 0.2339, 0], ["F", "16i", 0.0497, 0.8884, 0.2413], ["F", "16i", 0.0949, 0.6956, 0.1688], ["F", "16i", 0.114, 0.2432, 0.3338]], "relaxed_in": "r²SCAN", "starting_structure": "a calculated one from the Materials Project"}, "ground_state": {"method": "r²SCAN", "program": "our DFT code", "energy_above_hull_meV_per_atom": 13, "magnetic_order": "none"}, "run_times": {"this_property": ["Our DFT code, r²SCAN single point with Bader charges (54 atoms, 45 k-points): 20 s on 16 vCPUs (AMD EPYC)."]}}